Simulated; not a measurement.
{"material": "amorphous Ge₂₄Se₆₂Te₁₄", "nominal_atomic_percent": {"Ge": 24.0, "Se": 62.0, "Te": 14.0}, "how_its_cells_were_made": "A learned potential (a NEP) cooled 6 melts of about 100 atoms (starting temperature 1200 K) at 0.7 K/ps, under 0.3 GPa, and another, PET-MAD, annealed them. VASP, in r²SCAN+rVV10 without spin, then relaxed each glass's atoms and volume at 0 K. The melts were cooled under a load, which was chosen to bring six trial glasses near their measured densities. So fast a quench leaves more disorder than a real glass has, and the composition may really crystallise or unmix.", "cell": "Number 6 of 6. One cell's values scatter about the glass's.", "atoms_in_the_cell": {"Ge": 24, "Se": 62, "Te": 14}, "structure": {"method": "A learned potential's quench, last relaxed in r²SCAN+rVV10 by our DFT code.", "cubic_cell_side_angstrom": 14.682, "positions_angstrom": {"Ge": [[9.81, 0.81, 8.94], [11.46, 5.43, 0.83], [0.73, 7.81, 11.34], [5.51, 10.03, 1.61], [9.57, 12.52, 6.88], [8.62, 5.14, 13.38], [4.44, 7.47, 0.38], [2.12, 10.05, 9.66], [8.5, 12.09, 10.23], [10.53, 9.65, 8.67], [3.19, 3.51, 3.08], [0.87, 10.97, 6.52], [12.63, 11.19, 0.53], [4.78, 12.48, 10.52], [10.75, 6.97, 7.14], [4.77, 4.84, 5.99], [3.4, 1.06, 1.18], [11.88, 3.69, 8.02], [10.57, 5.17, 3.77], [13.12, 8.4, 14.02], [7.43, 11.64, 3.97], [4.21, 10.95, 4.85], [6.58, 6.85, 12.05], [2.08, 14.61, 11.16]], "Se": [[12.16, 3.91, 2.52], [11.1, 9.48, 14.63], [6.74, 12.19, 11.82], [11.5, 11.67, 7.9], [2.77, 5.78, 6.69], [3.61, 11.13, 2.57], [7.84, 2.13, 8.89], [13.85, 4.95, 8.46], [6.32, 9.88, 5.11], [9.89, 4.98, 8.09], [12.28, 8.07, 8.59], [9.67, 11.71, 4.66], [1.63, 5.93, 12.46], [11.71, 2.02, 9.69], [10.14, 0.13, 6.67], [3.16, 12.77, 12.23], [4.25, 10.81, 8.89], [5.68, 7.8, 2.39], [10.91, 4.55, 13.39], [14.19, 12.52, 12.37], [11.14, 0.55, 2.96], [2.84, 1.94, 12.2], [9.04, 3.88, 5.06], [14.37, 14.59, 11.32], [13.06, 8.04, 11.68], [9.63, 10.07, 10.81], [3.27, 1.17, 3.57], [4.65, 13.08, 5.83], [8.98, 8.56, 7.22], [5.4, 0.25, 0.13], [1.43, 7.83, 9.04], [2.62, 14.44, 8.85], [13.57, 6.49, 0.66], [7.56, 12.09, 8.05], [5.19, 4.65, 3.65], [10.0, 13.88, 10.67], [0.01, 10.07, 0.04], [1.2, 13.01, 5.34], [9.04, 2.49, 1.09], [13.75, 9.65, 5.72], [11.92, 6.63, 5.12], [14.59, 4.36, 12.18], [2.13, 7.01, 3.36], [2.14, 7.08, 0.97], [4.83, 9.62, 14.07], [2.74, 9.54, 6.06], [7.28, 3.77, 0.15], [12.27, 2.78, 5.83], [6.09, 13.65, 4.07], [7.56, 11.22, 1.64], [3.14, 3.37, 0.7], [12.18, 13.19, 14.03], [1.91, 9.76, 12.0], [4.91, 14.56, 9.36], [6.44, 6.07, 7.1], [12.76, 11.58, 2.85], [5.89, 8.38, 10.51], [7.65, 4.86, 11.23], [0.38, 11.44, 8.82], [4.92, 5.79, 13.47], [9.66, 6.46, 1.97], [8.29, 7.47, 13.63]], "Te": [[10.24, 13.44, 1.32], [1.01, 4.76, 3.74], [14.42, 9.63, 3.26], [14.59, 1.9, 6.4], [4.47, 2.47, 7.02], [8.12, 2.06, 3.38], [13.66, 13.95, 6.19], [6.92, 1.33, 6.59], [13.66, 0.22, 2.94], [4.45, 6.84, 8.67], [5.33, 1.9, 12.88], [14.29, 1.39, 0.5], [0.51, 3.38, 9.93], [1.48, 14.12, 0.35]]}}, "density": {"method": "The volume that VASP's r²SCAN+rVV10 gave after the learned potential's quench.", "known_error": "It was about 4% under the measured density in 32 chalcogenide glasses and films.", "g_per_cm3": 4.42}, "thermal_conductivity": {"method": "Calculated by the harmonic theory of Allen and Feldman, in r²SCAN+rVV10 without spin, by our plane-wave PAW DFT code. That relaxed the cell's atoms again at its volume, to 0.003 eV/Å, and found its force constants by perturbation theory, at 300 eV and Γ. They were interpolated to 4×4×4 wavevectors. The long-ranged forces of the Born charges are left out in this cell, where the filled and empty levels at that k-point, which may be a defect's, lie within 0.5 eV, and the levels there are smeared by 0.05 eV. A mode's diffusivity sums its couplings to the others by the heat flux, and we gave that sum's delta function a Gaussian's standard deviation of 0.36 meV, which is four spacings of the lower half of the modes. The modes have Bose–Einstein statistics, and the structure is frozen at every temperature. Anharmonicity, the long free paths of sound waves, any electrons' heat and a film's interfaces are left out.", "known_error": "It usually reads low, and it failed its check on changes. For about 35 chalcogenide glasses and films at room temperature, it gave a median of about 0.75 of the measured value, and 0.6 to 1.15 for eight in ten. Most bulk selenides read about 0.7, as did Ge₂Sb₂Te₅, the best-measured film, while one laboratory's films and two Te-rich glasses mostly read high. It followed the changes among bulk Ge–Ga–Se glasses, but among like tellurides it did worse than assuming none. Other temperatures are unchecked, and many such glasses soften or crystallise below 600 K.", "at_300_k_w_per_m_k": 0.123, "along_x_y_and_z_at_300_k_w_per_m_k": [0.106, 0.138, 0.125], "by_temperature_w_per_m_k": {"100 K": 0.112, "150 K": 0.118, "200 K": 0.121, "250 K": 0.122, "300 K": 0.123, "400 K": 0.124, "500 K": 0.124, "600 K": 0.125}}, "run_times": ["r²SCAN+rVV10 relaxation, perturbation theory and Allen–Feldman sums in our DFT code (100 atoms): 1,061 s on 16 vCPUs (AMD EPYC)."]}